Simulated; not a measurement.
{"formula": "LiFeP2O7", "space_group": "P2_1", "property": "lattice thermal conductivity", "of": {"temperature_K": 300}, "method": {"name": "the phonons' Boltzmann equation with three-phonon, four-phonon and isotope scattering but none by spins, and wave-like tunnelling between branches, on forces from r²SCAN+U", "program": "The DFT code, phono3py 4.13 and FourPhonon 1.3, with our own scripts for the force constants", "known_error": "In our test of r²SCAN near 300 K on 44 crystals that are bonded in three dimensions, it lay typically 13% above single crystals' measured values and 50% above polycrystals', and one in ten was off by a factor of 2. None of those was a metal or a magnet, or held hydrogen."}, "notes": ["The conductivity is a mean over directions, for the perfect lattice as it is at 0 K, whether or not that survives to this temperature.", "The force constants were fitted to the forces in 142 randomly displaced supercells, with Born charges found by perturbation theory with PBEsol+U, on the crystal as relaxed in that, with a U of 3.5 eV on Fe.", "The forces are those of the antiferromagnetic state that was calculated, at 0 K. Heat that the spins carry is left out, and so is their scattering of phonons. That scattering would lower the lattice's part, above all where the spins are disordered. In our test at 300 K, MnF₂, MnO and MnTe, and NiO and Fe₂O₃ with a U, came out at 0.7 to 1.4 times their measured conductivities, but Cr₂O₃ at 3.4 times.", "The strongest bonds set the cubic forces' share, which says little of a loosely held atom.", "The carriers' medians are weighted by the heat that each mode carries, and that of the free path needn't be the product of the other two. These medians follow whichever modes still carry the heat, so more scattering can raise them.", "Branches are counted from the lowest at each wavevector.", "The phonons' mesh has 315 wavevectors, and a listed mode's share of the heat is that of all its equivalent wavevectors together. The modes nearest Γ also stand for the longer waves that the mesh misses, so their shares, and those of the lowest frequencies, depend on the mesh. The four-phonon rates are sampled at random, so the lifetime and share of a mode that is scattered mostly that way can be far off.", "Tunnelling between branches is in the conductivity, and is left out of the shares of the heat and of the medians.", "An element's sites are numbered in the order in which the structure lists them.", "The heat capacity and the diffusivity too are the vibrations' alone.", "Wavevectors q are in the reciprocal axes of the conventional cell.", "The remaining notes are on the crystal's structure and ground state.", "In our tests on oxides, the gap in r²SCAN with a U missed measured ones by 0.5 eV on average, and was about as often too wide as too narrow.", "r²SCAN+U can choose the wrong magnetic order, or give one to a crystal that really has none."], "structure": {"cell": {"a": 4.838, "b": 8.106, "c": 6.977, "beta": 109.28}, "sites": [["Li", "2a", 0.1768, 0, 0.1671], ["Fe", "2a", 0.2186, 0.3613, 0.2342], ["P", "2a", 0.2075, 0.0768, 0.5824], ["P", "2a", 0.4019, 0.6809, 0.0235], ["O", "2a", 0.0619, 0.5375, 0.3628], ["O", "2a", 0.134, 0.1648, 0.3792], ["O", "2a", 0.1902, 0.8253, 0.9807], ["O", "2a", 0.2458, 0.516, 0.0115], ["O", "2a", 0.3923, 0.9244, 0.5853], ["O", "2a", 0.3996, 0.2088, 0.7438], ["O", "2a", 0.3962, 0.1801, 0.1029]], "relaxed_in": "r²SCAN+U (U = 2.5 eV on Fe)", "starting_structure": "a measured one from the Crystallography Open Database"}, "values": {"conductivity_W_per_m_K": 4.0, "conductivity_by_axis_W_per_m_K": {"a": 4.5, "b": 3.7, "c": 4.0}, "principal_conductivities_W_per_m_K": [3.4, 3.7, 4.8], "isotopically_pure_conductivity_W_per_m_K": 4.0, "conductivity_in_100_nm_grains_W_per_m_K": 2.7, "conductivity_by_axis_within_one_100_nm_grain_W_per_m_K": {"a": 3.1, "b": 2.6, "c": 2.7}, "frequency_below_which_heat_is_carried_in_100_nm_grains_cm-1": {"50%": 72, "90%": 198}, "percent_of_heat_by_the_lowest_three_branches_in_100_nm_grains": 71, "lattice_thermal_diffusivity_mm2_per_s": 1.7, "isochoric_heat_capacity_MJ_per_m3_K": 2.27, "heat_carriers": {"median_free_path_nm": 39, "median_speed_km_per_s": 3.4, "median_lifetime_ps": 11, "percent_of_heat_capacity_that_carries_half_the_heat": 0.49}, "frequency_below_which_heat_is_carried_cm-1": {"50%": 60, "90%": 156}, "percent_of_heat_by_frequency_cm-1": {"0 to 25": 3, "25 to 50": 33, "50 to 75": 32, "75 to 100": 11, "100 to 125": 6, "125 to 150": 4, "150 to 175": 3, "175 to 200": 1, "200 to 225": 1, "225 to 250": 1, "over 250": 4}, "percent_of_heat_by_branch": {"1": 29, "2": 26, "3": 24, "4": 3, "5": 2, "6": 2, "7 to 66": 13}, "modes_that_carry_the_most_heat": [{"branch": 3, "at": "q = (1/9, 0, 0)", "equivalent_wavevectors": 2, "frequency_cm-1": 51, "speed_km_per_s": 6.5, "lifetime_ps": 18, "percent_of_heat": 4.0}, {"branch": 1, "at": "q = (1/9, 0, 0)", "equivalent_wavevectors": 2, "frequency_cm-1": 28, "speed_km_per_s": 4.1, "lifetime_ps": 43, "percent_of_heat": 3.7}, {"branch": 3, "at": "q = (0, 1/5, 0)", "equivalent_wavevectors": 2, "frequency_cm-1": 51, "speed_km_per_s": 5.6, "lifetime_ps": 21, "percent_of_heat": 3.7}, {"branch": 3, "at": "q = (0, 0, 1/7)", "equivalent_wavevectors": 2, "frequency_cm-1": 47, "speed_km_per_s": 6.6, "lifetime_ps": 18, "percent_of_heat": 3.5}, {"branch": 1, "at": "q = (0, 0, 1/7)", "equivalent_wavevectors": 2, "frequency_cm-1": 24, "speed_km_per_s": 3.3, "lifetime_ps": 54, "percent_of_heat": 2.6}, {"branch": 3, "at": "q = (1/9, 0, −1/7)", "equivalent_wavevectors": 2, "frequency_cm-1": 67, "speed_km_per_s": 6.8, "lifetime_ps": 12, "percent_of_heat": 2.6}, {"branch": 2, "at": "q = (0, 1/5, 1/7)", "equivalent_wavevectors": 4, "frequency_cm-1": 43, "speed_km_per_s": 3.8, "lifetime_ps": 19, "percent_of_heat": 2.4}, {"branch": 1, "at": "q = (0, 1/5, 1/7)", "equivalent_wavevectors": 4, "frequency_cm-1": 38, "speed_km_per_s": 3.2, "lifetime_ps": 25, "percent_of_heat": 2.4}], "heat_capacity_weighted_anharmonic_linewidth_percent_of_frequency": 2.0, "cubic_forces_at_classical_thermal_displacements_percent_of_harmonic": 13, "four_phonon_percent_of_heat_carrying_phonons_scattering": 16, "tunnelling_percent_of_conductivity": 8}, "ground_state": {"method": "r²SCAN+U", "program": "dft", "energy_above_hull_meV_per_atom": 0, "magnetic_order": "antiferromagnetic"}, "notes_on_the_results": {"notes": ["The direction of the lowest principal value lies 24° from the normal to a and b.", "The conductivity would be 20% higher without four-phonon scattering, and unchanged in the relaxation-time approximation.", "Our own correction for the longest sound waves, which phono3py's mesh samples poorly, gives 18% of the conductivity.", "The grains' walls are taken to scatter every phonon. The conductivity in grains includes 0.33 W/(m K) of tunnelling, which was calculated again with the walls' scattering added to the modes' widths. The values by axis within one grain include tunnelling.", "Tunnelling isn't calculated again for the mean values without four-phonon scattering and with one isotope of each element, but is held at 0.33 W/(m K).", "By the fitted force constants, the lowest optical mode at Γ is 98 cm⁻¹, with 60% of its kinetic energy on O (16% on O7 and 11% on O6) and 30% on P (15% on P2 and 15% on P1); and the lowest mode of the waves that double the cell, at q = (0, 0, 1/2), is 64 cm⁻¹, with 52% of its kinetic energy on O (16% on O1 and 10% on O6), 25% on P (13% on P2 and 12% on P1) and 20% on Fe. A mode can be low because its atoms are heavy, so these shares needn't show which atom is held most loosely.", "A separate calculation of its harmonic spectrum, by frozen waves, found no imaginary mode at its own wavevectors."]}, "run_times": {"this_property": ["Drawing of randomly displaced supercells: 3 s on 4 vCPUs (AMD EPYC).", "r²SCAN+U single point, 146 runs (spin-polarised): from 10 s (66 atoms, 4 k-points) to 41 s (110 atoms, 2×2×2 k-mesh) on 16 vCPUs (AMD EPYC), summing to 51 min.", "PBEsol+U single point (22 atoms, 40 k-points, spin-polarised): 40 s on 4 vCPUs (AMD EPYC).", "PBEsol+U single point (22 atoms, 144 k-points, spin-polarised): 26 s on 16 vCPUs (AMD EPYC).", "PBEsol+U relaxation (22 atoms, 40 k-points, spin-polarised, 6 steps): 19 s on 16 vCPUs (AMD EPYC).", "PBEsol+U single point with band energies, 2 runs (22 atoms, 144 k-points, spin-polarised): 46 s (bands at 92 k-points) and 54 s (bands at 154 k-points) on 16 vCPUs (AMD EPYC).", "PBEsol+U DFPT permittivity and Born charges with their ground state (22 atoms, 60 k-points, further k-points of its own for the field's response, spin-polarised): 61 s on 16 vCPUs (AMD EPYC).", "phono3py and FourPhonon, phonon Boltzmann transport with three-phonon scattering and randomly sampled four-phonon processes, after a fit of force constants to given forces (22 atoms, 315 three-phonon q-points): 15 min on 16 vCPUs (AMD EPYC).", "Together these used 19 vCPU-hours."]}}